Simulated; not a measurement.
{"formula": "Ba5Al5Sn", "space_group": "P-6m2", "property": "surface energy and work function", "of": {"face": "(1 0 -1 1)", "terminations": ["Ba (out of BaAl), with half a plane of Ba at 0.63 Å and Al3Sn at 2.18 Å beneath it as cut", "half a plane of Ba, with Al (out of BaAl) at 0.71 Å and BaAl at 1.61 Å beneath it as cut"]}, "method": {"name": "r²SCAN on a slab", "program": "dft", "known_error": "In our r²SCAN tests, work functions were 0.2 eV too low on average and up to 0.7 (37 faces of 16 crystals), and five elements' mean surface energies within 21% of measurement; compounds' are untested."}, "notes": ["The surface stress is rough: in our test on one face of a metal, it went from 0.8 to 1.9 N/m with the mesh and the thickness.", "The cut isn't flat, but goes round some atoms.", "The cut breaks 14.6 Ba–Al (3.50 to 3.77 Å), 10.6 Ba–Ba (3.78 to 4.52 Å), 6.6 Ba–Sn (3.50 to 4.16 Å) and 2.7 Al–Al (2.83 Å) bonds per nm², for the two new faces together.", "The slab's two sides differ, so its energy and stress are their means, and any pair of numbers is in the order of the terminations.", "The slab is bare and stoichiometric. A learned potential (PET-OMat) chose its cut and starting positions, from which r²SCAN relaxed it, with its middle held. A reconstruction may have been missed, and no other thickness was tried.", "The values leave out spin–orbit coupling."], "structure": {"cell": {"a": 6.062, "c": 11.252}, "sites": [["Ba", "1a", 0, 0, 0], ["Ba", "2h", "1/3", "2/3", 0.3277], ["Ba", "2i", "2/3", "1/3", 0.2006], ["Al", "2g", 0, 0, 0.3256], ["Al", "3k", 0.8221, 0.1779, 0.5], ["Sn", "1c", "1/3", "2/3", 0]], "relaxed_in": "r²SCAN", "starting_structure": "a calculated one from the Materials Project", "slab": {"atoms": 33, "thickness_A": 14.3, "surface_cell": {"a": 6.06, "b": 12.78, "gamma": 76.3}}}, "values": {"mean_surface_energy_J_per_m2": 0.66, "work_function_eV": [2.01, 2.2], "mean_tensile_surface_stress_averaged_over_directions_N_per_m": 0.8, "outer_atoms_move_out_from_slab_middle_A": [{"Ba": -0.27}, {"Ba": 0.0}]}, "ground_state": {"method": "r²SCAN", "program": "dft", "energy_above_hull_meV_per_atom": 0, "magnetic_order": "none"}, "notes_on_the_results": {"notes": ["Another cut of this face gives 0.64 J/m², as the mean of its two sides."]}, "run_times": {"this_property": ["The learned potential PET-OMat, first guess at the structure, which DFT may not use (11 atoms): 12 s on 4 vCPUs (AMD EPYC).", "The learned potential PET-OMat, screening and relaxations of candidate slabs, 3 runs (at most 112 atoms): from 68 s (1 face) to 5.0 min (12 faces) on 16 vCPUs (AMD EPYC), summing to 7.3 min.", "r²SCAN relaxation in a fixed cell, 6 runs (cell with vacuum): from 12 s (11 atoms, 36 k-points, 5 steps) to 89 s (33 atoms, 18 k-points, 5 steps) on 16 vCPUs (AMD EPYC), summing to 5.4 min.", "r²SCAN single point, 2 runs (11 atoms): 26 s (81 k-points, cell with vacuum) and 33 s (486 k-points) on 4 vCPUs (AMD EPYC).", "r²SCAN single point, 8 runs: from 18 s (22 atoms, 45 k-points, cell with vacuum) to 1.9 min (33 atoms, 45 k-points, cell with vacuum) on 16 vCPUs (AMD EPYC), summing to 7.4 min.", "Together these used 5.4 vCPU-hours.", "These runs were for 6 cuts of its faces together."]}}